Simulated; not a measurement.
{"formula": "AuAsO2", "space_group": "C2", "property": "lattice thermal conductivity", "of": {"temperature_K": 600}, "method": {"name": "the phonons' Boltzmann equation with three-phonon, four-phonon and isotope scattering, and wave-like tunnelling between branches, on forces from r²SCAN+rVV10", "program": "The DFT code, phono3py 4.13 and FourPhonon 1.3, with our own scripts for the force constants", "known_error": "In our test of r²SCAN near 300 K on 7 crystals with such strongly damped phonons, it was typically a factor of 1.4 from the measured value, and mostly too low."}, "notes": ["The crystal is taken as perfectly ordered, and any mixing of its elements on one kind of site, as in a solid solution, would usually lower the conductivity, and greatly if their masses differ widely.", "The conductivity is a mean over directions, for the perfect lattice as it is at 0 K, whether or not that survives to this temperature.", "The force constants were fitted to the forces in 178 randomly displaced supercells, with Born charges found by perturbation theory with r²SCAN.", "The strongest bonds set the cubic forces' share, which says little of a loosely held atom.", "The carriers' medians are weighted by the heat that each mode carries, and that of the free path needn't be the product of the other two. These medians follow whichever modes still carry the heat, so more scattering can raise them.", "The carriers' speed along a direction is only its part that way, and the figures that name no direction are of the mean.", "Branches are counted from the lowest at each wavevector.", "The phonons' mesh has 1,170 wavevectors, and a listed mode's share of the heat is that of all its equivalent wavevectors together. The modes nearest Γ also stand for the longer waves that the mesh misses, so their shares, and those of the lowest frequencies, depend on the mesh. The four-phonon rates are sampled at random, so the lifetime and share of a mode that is scattered mostly that way can be far off.", "Tunnelling between branches is in the conductivity, and is left out of the shares of the heat and of the medians.", "An element's sites are numbered in the order in which the structure lists them.", "Wavevectors q are in the reciprocal axes of the conventional cell.", "The values leave out spin–orbit coupling.", "The remaining notes are on the crystal's structure and ground state.", "In our tests on compounds of Rh, Ir, Pd, Pt or Au with oxygen or a halogen, the gap in r²SCAN+rVV10 was typically 30 to 50% narrower than HSE06's, which may itself be too wide.", "With spin–orbit coupling a gap in r²SCAN+rVV10 is usually too narrow, so it needn't be nearer the real one than the gap without."], "caution": "Some of these results are doubtful; see the notes after them.", "values": {"conductivity_W_per_m_K": 1.1, "conductivity_by_axis_W_per_m_K": {"a": 1.8, "b": 0.9, "c": 0.7}, "isotopically_pure_conductivity_W_per_m_K": 1.1, "conductivity_in_100_nm_grains_W_per_m_K": 1.0, "conductivity_by_axis_within_one_100_nm_grain_W_per_m_K": {"a": 1.6, "b": 0.83, "c": 0.62}, "frequency_below_which_heat_is_carried_in_100_nm_grains_cm-1": {"50%": 43, "90%": 269}, "percent_of_heat_by_the_lowest_three_branches_in_100_nm_grains": 63, "lattice_thermal_diffusivity_mm2_per_s": 0.5, "isochoric_heat_capacity_MJ_per_m3_K": 2.24, "heat_carriers": {"median_free_path_nm": 5.1, "median_speed_km_per_s": 1.5, "median_lifetime_ps": 3.4, "percent_of_heat_capacity_that_carries_half_the_heat": 2.2}, "heat_carriers_along_the_best_direction": {"median_speed_km_per_s": 1.5, "median_lifetime_ps": 3.5, "percent_of_heat_capacity_that_carries_half_the_heat": 1.2}, "heat_carriers_along_the_worst_direction": {"median_speed_km_per_s": 1.0, "median_lifetime_ps": 4.7, "percent_of_heat_capacity_that_carries_half_the_heat": 0.63}, "frequency_below_which_heat_is_carried_cm-1": {"50%": 38, "90%": 229}, "percent_of_heat_by_frequency_cm-1": {"0 to 50": 61, "50 to 100": 20, "100 to 150": 7, "150 to 200": 3, "200 to 250": 1, "250 to 300": 2, "300 to 350": 2, "350 to 400": 0, "over 400": 5}, "percent_of_heat_by_branch": {"1": 16, "2": 27, "3": 24, "4": 5, "5": 4, "6": 4, "7 to 24": 20}, "modes_that_carry_the_most_heat": [{"branch": 3, "at": "q = (1/5, 0, 0)", "equivalent_wavevectors": 2, "frequency_cm-1": 30, "speed_km_per_s": 4.0, "lifetime_ps": 16, "percent_of_heat": 3.3}, {"branch": 3, "at": "q = (1/5, 0, −1/9)", "equivalent_wavevectors": 2, "frequency_cm-1": 31, "speed_km_per_s": 3.8, "lifetime_ps": 13, "percent_of_heat": 2.0}, {"branch": 2, "at": "q = (1/5, 0, 0)", "equivalent_wavevectors": 2, "frequency_cm-1": 15, "speed_km_per_s": 2.0, "lifetime_ps": 34, "percent_of_heat": 1.8}, {"branch": 3, "at": "q = (1/5, 1/13, 0)", "equivalent_wavevectors": 4, "frequency_cm-1": 32, "speed_km_per_s": 3.3, "lifetime_ps": 7.8, "percent_of_heat": 1.6}, {"branch": 3, "at": "q = (0, 1/13, 0)", "equivalent_wavevectors": 2, "frequency_cm-1": 14, "speed_km_per_s": 2.3, "lifetime_ps": 32, "percent_of_heat": 1.6}, {"branch": 3, "at": "q = (1/5, 1/13, −1/9)", "equivalent_wavevectors": 4, "frequency_cm-1": 34, "speed_km_per_s": 3.1, "lifetime_ps": 9.0, "percent_of_heat": 1.5}, {"branch": 2, "at": "q = (0, 0, 1/9)", "equivalent_wavevectors": 2, "frequency_cm-1": 8, "speed_km_per_s": 1.3, "lifetime_ps": 70, "percent_of_heat": 1.3}, {"branch": 1, "at": "q = (0, 0, 1/9)", "equivalent_wavevectors": 2, "frequency_cm-1": 7, "speed_km_per_s": 1.5, "lifetime_ps": 53, "percent_of_heat": 1.2}], "heat_capacity_weighted_anharmonic_linewidth_percent_of_frequency": 6.5, "that_linewidth_without_four_phonon_scattering_percent": 3.2, "cubic_forces_at_classical_thermal_displacements_percent_of_harmonic": 23, "four_phonon_percent_of_heat_carrying_phonons_scattering": 42, "tunnelling_percent_of_conductivity": 23}, "structure": {"cell": {"a": 9.937, "b": 4.522, "c": 6.137, "beta": 93.74}, "sites": [["Au", "4c", 0.0062, 0, 0.2652], ["As", "4c", 0.2043, 0.1966, 0.8267], ["O", "4c", 0.1754, 0.4722, 0.0259], ["O", "4c", 0.1978, 0.8565, 0.3525]], "relaxed_in": "r²SCAN+rVV10", "starting_structure": "a calculated one from the Alexandria database"}, "ground_state": {"method": "r²SCAN+rVV10", "program": "dft", "energy_above_hull_meV_per_atom": 155, "magnetic_order": "none"}, "notes_on_the_results": {"notes": ["The conductivity would be 70% higher without four-phonon scattering, and 1% lower in the relaxation-time approximation.", "Our own correction for the longest sound waves, which phono3py's mesh samples poorly, gives 8% of the conductivity.", "The grains' walls are taken to scatter every phonon. The conductivity in grains includes 0.26 W/(m K) of tunnelling, which was calculated again with the walls' scattering added to the modes' widths. The values by axis within one grain include tunnelling.", "Tunnelling isn't calculated again for the mean values without four-phonon scattering and with one isotope of each element, but is held at 0.26 W/(m K).", "By the fitted force constants, the lowest optical mode at Γ is 56 cm⁻¹, with 64% of its kinetic energy on Au, 23% on O (15% on O1) and 13% on As; and the lowest mode of the waves that double the cell, at q = (1/2, 1/2, 1/2), is 20 cm⁻¹, with 58% of its kinetic energy on Au, 23% on As and 19% on O (13% on O2). Under 40 cm⁻¹ the fit can be off by tens of cm⁻¹, and can hide a weak instability. A mode can be low because its atoms are heavy, so these shares needn't show which atom is held most loosely.", "At 600 K its phonons are strongly damped. Heat then also shifts their frequencies, which is left out, and can change the value by a third or more.", "A separate calculation of its harmonic spectrum, by frozen waves, found no imaginary mode at its own wavevectors."]}, "run_times": {"this_property": ["Drawing of randomly displaced supercells: 1 s on 4 vCPUs (AMD EPYC).", "r²SCAN+rVV10 single point, 124 runs: from 6 s (40 atoms, 2×2×2 k-mesh) to 23 s (32 atoms, 16 k-points) on 16 vCPUs, summing to 19 min.", "r²SCAN+rVV10 single point, 58 runs: from 12 s (24 atoms, 12 k-points) to 25 s (24 atoms, 18 k-points) on 4 vCPUs (Intel Xeon), summing to 16 min.", "r²SCAN DFPT permittivity and Born charges with their ground state (8 atoms, 120 k-points, 360-point k-mesh for the density and further k-points of its own for the field's response): 46 s on 16 vCPUs (Intel Xeon).", "phono3py and FourPhonon, phonon Boltzmann transport with three-phonon scattering and randomly sampled four-phonon processes, after a fit of force constants to given forces (8 atoms, 1,170 three-phonon q-points): 5.3 min on 16 vCPUs (Intel Xeon).", "Together these used 7.7 vCPU-hours."]}}